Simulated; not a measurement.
{"step": "CHCCH* → CHC* + CH*", "face": "Ru(10-11)", "about": "Part of a network of reactions for the thermal atomic layer deposition of Ru on itself. The slab was cut from the crystal at rev-vdW-DF2's lattice (a = 2.711, c = 4.276 Å), and is 6.5 Å thick, with its lowest 50% of atoms held. In rev-vdW-DF2 its surface energy is 10% above that of the lowest face that was tried, (0001). In rev-vdW-DF2's tests of this slab with Cl, CO and an adatom, a finer k-mesh than the energies' moved an energy of adsorption by up to 0.02 eV (1.0%), a wider cell (where the site was the same) by 0.008 eV (0.4%), and more held layers by 0.09 eV (4.8%), where the percentages are of those energies' mean size.", "method": "Plane-wave PAW DFT in our DFT code. rev-vdW-DF2 made the structures and vibrations, from starts that learned potentials proposed, and r²SCAN+rVV10, optB88-vdW and RPBE are single points on those structures. optB88-vdW is close kin to rev-vdW-DF2, so their agreement shows little, and RPBE has no dispersion, so it binds large fragments too weakly. A star marks what is adsorbed. Each fragment is alone in its cell on a clean face, where a film that grows is crowded and rough. Energies are electronic, with no zero-point energy unless they say so. The slab is Ru56, with its lowest 28 atoms held, in a cell of 0.93 nm² by 22.5 Å, with a dipole correction. Its k-mesh is 2×2 shifted for structures and 3×3 for energies, which are extrapolated from a Gaussian smearing of 0.2 eV. Each energy had a search for lower electronic states. rev-vdW-DF2's also tested for a magnet, and the other methods have spin only where it found one. Wavenumbers are with the slab held still, so by the reduced mass the stretch of a bond to one of its atoms is too low, by up to about half where that atom is much the lighter. Reactants and products are each at their lowest found, and apart, from runs that aren't among those timed here. Atoms count as bonded within 1.22 times the sum of their covalent radii plus 0.1 Å, and hollows of different stacking aren't told apart.", "search": "The learned potential PET-MAD began 18 scans and 40 guesses with the bonds half made, and refined the lowest, which it also tried at 24 other places. Another learned potential climbed from 32 copies of the lowest tops. A second search began from a low pose of CHCCH* that DFT had relaxed, and DFT also tried pulling that apart. DFT tried 4 of the lowest paths, and a lower one may exist. Moves between sites and conformers are taken to be faster than the step. One calculator jumped between all these structures, which is the likely cause of any warning on its trajectory's energy.", "known_errors": ["Against 15 barriers of small molecules on Ru, Rh, Ir and NiAl, derived from measurements (three are those of functionals that match molecular beams, one of them RPBE), the mean absolute error was 0.41 eV (46% of the mean size) in rev-vdW-DF2, 0.50 (55%) in r²SCAN+rVV10, 0.35 (39%) in optB88-vdW and 0.16 (18%) in RPBE. On average rev-vdW-DF2 put the 7 from the gas 0.56 eV (77%) too low, the 5 splittings on the surface 0.29 eV (31%) too low and the 3 recombinations 0.28 eV (22%) too high. In rev-vdW-DF2, 29 differences between them of over 0.2 eV (0.87 on average) were 58% off, and 86% had the right sign. So rev-vdW-DF2 missed our pass mark (0.2 eV and 25%, with differences under 50% off and 85% right in sign). RPBE met it. Trends between faces are barely tested. No measured case had a halogen, a precursor or a large ligand, or was on Mo or a silicide.", "A random 162 steps were searched again on PET-MAD alone, about three times as hard and from another seed. In rev-vdW-DF2 its top was over 0.1 eV lower (about 14% of a typical barrier) in 24, and that much higher in 11. Only 10 of the lower ones were converged saddles that lead to the products, and those were at most 0.5 eV lower.", "As a test of the program alone, VASP made r²SCAN+rVV10 single points on the same structures for 1099 steps of smaller fragments without spin. Its barriers differed from our DFT code's by a mean 0.004 eV (0.6% of their mean size), and by at most 0.03."], "outcome": "On the lowest proposed path DFT found no saddle, and its start relaxed straight to the products. The top is no stationary point: DFT relaxed it with its reacting coordinates held where PET-MAD's path was highest, and with springs on any other bond within the adsorbate that was about to part.", "top_above_the_reactants_eV": {"r²SCAN+rVV10": 0.74, "optB88-vdW": 0.8, "RPBE": 0.77}, "reaction_energy_eV": {"rev-vdW-DF2": -0.75, "r²SCAN+rVV10": -0.88, "optB88-vdW": -0.66, "RPBE": -0.72, "range": "0.22 eV, 29% of their mean size (0.22 eV without RPBE)", "signs": "agree"}, "rates": {"about": "By transition-state theory, at kT/h over the highest in free energy of the top and the two sides, with no tunnelling, diffusion or count of equivalent paths. Where two fragments meet, a constant is per site, and is to be multiplied by both coverages. The adsorbate's atoms vibrate harmonically on a rigid slab, with imaginary modes and those under 50 cm⁻¹ raised to that, which understates the entropy of what is loosely bound.", "°C": [200, 300, 400], "forward": {"rev-vdW-DF2_zero_point_change_to_the_top_eV": -0.06, "rev-vdW-DF2_prefactor_over_the_top_at_300_°C_per_s": "5.5e+12", "log10_rate_constant_per_s": {"rev-vdW-DF2": [5.1, 6.5, 7.5], "r²SCAN+rVV10": [5.4, 6.7, 7.7], "optB88-vdW": [4.7, 6.2, 7.2], "RPBE": [5.1, 6.5, 7.4], "range": [0.7, 0.5, 0.5], "range_without_RPBE": [0.7, 0.5, 0.5]}}, "backward": {"rev-vdW-DF2_zero_point_change_to_the_top_eV": 0.0, "rev-vdW-DF2_prefactor_over_the_top_at_300_°C_per_s": "5.8e+12", "log10_rate_constant_per_s": {"rev-vdW-DF2": [-3.4, -0.6, 1.4], "r²SCAN+rVV10": [-4.5, -1.5, 0.7], "optB88-vdW": [-2.9, -0.1, 1.8], "RPBE": [-3.2, -0.4, 1.6], "range": [1.6, 1.4, 1.1], "range_without_RPBE": [1.6, 1.4, 1.1]}}}, "in_rev-vdW-DF2": {"apart": {"CHCCH*": "C to 2 Ru (×2); C to 3 Ru", "CH*": "C to 4 Ru", "CHC*": "C to 4 Ru; C to 2 Ru"}, "along_the_path": {"top": {"eV_against_the_top_on_the_structures_mesh": 0.0, "parting_C3–C4_Å": 2.38, "bonded": "C to 2 Ru; C to 4 Ru; C to 3 Ru"}, "after": {"eV_against_the_top_on_the_structures_mesh": -0.02, "parting_C3–C4_Å": 2.35, "bonded": "C to 2 Ru; C to 4 Ru; C to 3 Ru"}}, "at_the_top": {"bonds_to_the_slab_Å": {"C1–Ru(s)": [2.1, 2.12], "C3–Ru(s)": [2.09, 2.14, 2.15, 2.17], "C4–Ru(s)": [1.9, 2.02, 2.46]}, "own_bonds_Å": {"C1–H2": 1.09, "C1–C3": 1.38, "C4–H5": 1.1}, "bader_charge_e": -1.09, "bader_charges_e": {"C1": -0.32, "H2": 0.11, "C3": -0.48, "C4": -0.48, "H5": 0.09}, "work_function_eV": {"clean": 5.2, "with_it": 4.82}, "d_band_centre_of_the_bonded_atoms_when_clean_eV": -1.38, "largest_move_of_a_slab_atom_Å": 0.13, "wavenumbers_cm-1": "183i 260 298 359 398 434 463 610 646 677 784 823 1281 3026 3108", "structure_Å": "C1 0.00 0.00 1.56; H2 -0.32 0.01 2.60; C3 1.17 0.04 0.83; C4 3.46 -0.39 1.31; H5 3.27 -0.32 2.39; Ru(s) -0.23 -1.44 0.04; Ru(s) -0.23 1.47 0.04; Ru(s) 2.48 1.33 -0.16; Ru(s) 2.48 -1.32 -0.18; Ru(s) 4.81 0.00 0.04"}}, "notes": ["Another path has a saddle in rev-vdW-DF2, at +0.13 eV from this top."], "run_times": ["a search for a fragment's poses with the learned potential PET-MAD (61 atoms): 327 s on 16 vCPUs (AMD EPYC).", "a search for a step's saddles with the learned potential PET-MAD, 2 runs (61 atoms): 288 to 482 s each on 16 vCPUs (Intel Xeon).", "rev-vdW-DF2 search for a saddle and its ends in our DFT code, with the learned potential PET-MAD choosing the steps, 4 runs (61 atoms): 217 to 1,673 s each on 16 vCPUs (AMD EPYC, Intel Xeon).", "rev-vdW-DF2 relaxation of a slab in our DFT code (56 atoms): 27 s on 16 vCPUs (AMD EPYC).", "rev-vdW-DF2 single point on a slab in our DFT code, with a search for lower electronic states, 3 runs (56 to 61 atoms): 19 to 441 s each on 16 vCPUs (AMD EPYC, Intel Xeon).", "r²SCAN+rVV10 single point on a slab in our DFT code, with a search for lower electronic states, 2 runs (56 to 61 atoms): 124 to 134 s each on 16 vCPUs (AMD EPYC).", "optB88-vdW single point on a slab in our DFT code, with a search for lower electronic states, 2 runs (56 to 61 atoms): 45 to 54 s each on 16 vCPUs (AMD EPYC).", "RPBE single point on a slab in our DFT code, with a search for lower electronic states, 2 runs (56 to 61 atoms): 65 s each on 16 vCPUs (Intel Xeon).", "searches for saddles and their ends with a learned potential, and not DFT (61 atoms): 20 s on one shared H100.", "rev-vdW-DF2 force constants of an adsorbate by finite differences in our DFT code (61 atoms): 684 s on 16 vCPUs (Intel Xeon)."]}